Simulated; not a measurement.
{"formula": "MnCo3Ge2", "space_group": "P-3m1", "property": "magnetic ground state among collinear orders", "method": {"name": "r²SCAN", "program": "dft", "known_error": "On metals of V to Ni other than oxides and halides in our tests, it told rightly whether a magnet has a net moment or is an antiferromagnet in 82 of 96, made strong magnets' net moments 14% too large on average, and gave moments to 13 of 22 that have no magnetic order. Its competing phases and elements may have used one too. Put on one zero, their energies agreed within 0.13 meV per atom in nine of ten, but about one magnetic run in fifty ended in another state."}, "notes": ["The moments are spins alone, and a site's is that within a sphere whose radius is about 0.4 of its atom's shortest bond.", "A label such as Co1 counts that element's sites, in the structure's order.", "The polarisation is averaged over about 0.1 eV.", "Moments that are too large can reverse the polarisation's sign, as they do in iron.", "r²SCAN puts the magnetic metals Cr, Fe and Co too low in energy beside many of their compounds, so one that has been made can seem unstable, most of all where that element is among its competing phases.", "In our tests r²SCAN made most magnetic metals' net moments too large, a few by over half. A weak moment can be several times too large, and even a large one may not be real."], "caution": "Some of these results are doubtful; see the notes after them.", "values": {"magnetic_order": "ferromagnetic", "kind_of_order_is_decided_in_this_method": true, "net_moment_μB_per_formula_unit": 6.19, "magnetisation_T": 1.02, "site_moments_μB": {"Mn": 3.33, "Co1": 1.12, "Co2": 0.88, "Co3": 1.18, "Ge1": -0.04}, "spin_polarisation_at_fermi_level_percent": 58, "list_of_orders": [{"order": "parallel spins", "energy_meV_per_magnetic_atom": 0}, {"order": "spins opposed in none of the Co3–Mn pairs at 2.48 Å and all of the Co2–Co2 pairs at 2.82 Å", "energy_meV_per_magnetic_atom": 21}, {"order": "spins opposed in 1/4 of the Co3–Mn pairs at 2.48 Å and none of the Co2–Co2 pairs at 2.82 Å", "energy_meV_per_magnetic_atom": 65}]}, "structure": {"cell": {"a": 4.023, "c": 10.052}, "sites": [["Mn", "2d", "1/3", "2/3", 0.1664], ["Co", "2c", 0, 0, 0.2531], ["Co", "2d", "1/3", "2/3", 0.4207], ["Co", "2d", "1/3", "2/3", 0.9203], ["Ge", "1a", 0, 0, 0], ["Ge", "1b", 0, 0, 0.5], ["Ge", "2d", "1/3", "2/3", 0.6815]], "relaxed_in": "r²SCAN", "starting_structure": "a calculated one from the Alexandria database"}, "ground_state": {"method": "r²SCAN", "program": "dft", "energy_above_hull_meV_per_atom": 52}, "notes_on_the_results": {"notes": ["By their coarse meshes of k-points, the list's energies can be several meV off.", "This is the lowest state found from 41 collinear starts. The list's distances and energies, per Mn or Co atom, are from rougher runs with fewer k-points, on the structure relaxed from parallel spins. With the two compared states relaxed and with the full k-points, the best other state lies 16.7 meV per Mn or Co atom higher. The list leaves out further states, from +83 up."]}}